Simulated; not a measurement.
{"formula": "C20H14CuN10O14S4", "space_group": "P-1", "property": "electric field gradients and quadrupole couplings", "method": {"name": "r²SCAN+rVV10", "program": "dft", "known_error": "In our tests on 74 crystals, none a known magnet or with a U, 83 quadrupole couplings lay typically 10% from the measured ones, but small ones can be far off, and in four salts with nearly degenerate d orbitals Fe's Mössbauer splittings were mostly 1.6 to 3 times too large."}, "notes": ["The gradients are for atoms at rest. Vzz is the tensor's principal value of largest size. A coupling is the size of eQVzz/h, for the isotope's tabulated quadrupole moment Q (Stone, IAEA, INDC(NDS)-0833, 2021). A site's number counts its element's sites in the structure's order.", "The gradients are those of the magnetic state, whose order, uneven filling of the orbitals or slight distortion can give a site a gradient or an asymmetry that the structure's symmetry forbids. Where it makes a site's atoms differ, the largest is given. An NQR line leaves out the hyperfine field of that order, which would split it.", "Our tests had no ²H, and no ¹⁴N in a molecule. Where water or a CH₃, NH₃ or NH₄ group turns, a measured coupling is an average, and can be far smaller.", "The remaining notes are on the crystal's structure and ground state.", "Without a U, the gap in r²SCAN+rVV10 of a compound with moments on an open d shell can be several times too narrow.", "r²SCAN+rVV10 can choose the wrong magnetic order, or give one to a crystal that really has none."], "caution": "Some of these results are doubtful; see the notes after them.", "values": {"sites": {"Cu": {"Vzz_1e21_V_per_m2": -12.4, "asymmetry": 0.13, "Vzz_axis": "at 87° to its shortest bond (to O)", "isotope": "63Cu", "quadrupole_coupling_size_MHz": 66.0, "highest_NQR_line_MHz": 33.1}, "C1": {"Vzz_1e21_V_per_m2": 2.74, "asymmetry": 0.45}, "C2": {"Vzz_1e21_V_per_m2": 2.76, "asymmetry": 0.41}, "C3": {"Vzz_1e21_V_per_m2": 3.9, "asymmetry": 0.28}, "C4": {"Vzz_1e21_V_per_m2": 1.74, "asymmetry": 0.15}, "C5": {"Vzz_1e21_V_per_m2": 2.55, "asymmetry": 0.7}, "C6": {"Vzz_1e21_V_per_m2": 2.52, "asymmetry": 0.74}, "C7": {"Vzz_1e21_V_per_m2": 3.77, "asymmetry": 0.24}, "C8": {"Vzz_1e21_V_per_m2": -2.66, "asymmetry": 0.3}, "C9": {"Vzz_1e21_V_per_m2": 3.34, "asymmetry": 0.45}, "C10": {"Vzz_1e21_V_per_m2": -1.44, "asymmetry": 0.14}, "O1": {"Vzz_1e21_V_per_m2": -21.4, "asymmetry": 0.81, "isotope": "17O", "quadrupole_coupling_size_MHz": 13.2, "highest_NQR_line_MHz": 3.61}, "O2": {"Vzz_1e21_V_per_m2": -13.2, "asymmetry": 0.86, "isotope": "17O", "quadrupole_coupling_size_MHz": 8.17, "highest_NQR_line_MHz": 2.21}, "O3": {"Vzz_1e21_V_per_m2": -22.0, "asymmetry": 0.68, "isotope": "17O", "quadrupole_coupling_size_MHz": 13.6, "highest_NQR_line_MHz": 3.8}, "O4": {"Vzz_1e21_V_per_m2": -23.1, "asymmetry": 0.54, "isotope": "17O", "quadrupole_coupling_size_MHz": 14.3, "highest_NQR_line_MHz": 4.08}, "O5": {"Vzz_1e21_V_per_m2": -22.3, "asymmetry": 0.67, "isotope": "17O", "quadrupole_coupling_size_MHz": 13.8, "highest_NQR_line_MHz": 3.85}, "O6": {"Vzz_1e21_V_per_m2": -22.0, "asymmetry": 0.7, "isotope": "17O", "quadrupole_coupling_size_MHz": 13.6, "highest_NQR_line_MHz": 3.79}, "O7": {"Vzz_1e21_V_per_m2": -22.3, "asymmetry": 0.66, "isotope": "17O", "quadrupole_coupling_size_MHz": 13.8, "highest_NQR_line_MHz": 3.86}, "N1": {"Vzz_1e21_V_per_m2": -1.88, "asymmetry": 0.42, "isotope": "14N", "quadrupole_coupling_size_MHz": 0.931, "highest_NQR_line_MHz": 0.795}, "N2": {"Vzz_1e21_V_per_m2": 5.91, "asymmetry": 0.82, "isotope": "14N", "quadrupole_coupling_size_MHz": 2.92, "highest_NQR_line_MHz": 2.79}, "N3": {"Vzz_1e21_V_per_m2": -1.79, "asymmetry": 0.37, "isotope": "14N", "quadrupole_coupling_size_MHz": 0.886, "highest_NQR_line_MHz": 0.746}, "N4": {"Vzz_1e21_V_per_m2": -2.06, "asymmetry": 0.15, "isotope": "14N", "quadrupole_coupling_size_MHz": 1.02, "highest_NQR_line_MHz": 0.8}, "N5": {"Vzz_1e21_V_per_m2": -8.49, "asymmetry": 0.81, "isotope": "14N", "quadrupole_coupling_size_MHz": 4.2, "highest_NQR_line_MHz": 4.0}, "H1": {"Vzz_1e21_V_per_m2": 2.79, "asymmetry": 0.05, "isotope": "2H", "quadrupole_coupling_size_MHz": 0.193, "highest_NQR_line_MHz": 0.147}, "H2": {"Vzz_1e21_V_per_m2": 2.76, "asymmetry": 0.04, "isotope": "2H", "quadrupole_coupling_size_MHz": 0.191, "highest_NQR_line_MHz": 0.145}, "H3": {"Vzz_1e21_V_per_m2": 2.72, "asymmetry": 0.04, "isotope": "2H", "quadrupole_coupling_size_MHz": 0.188, "highest_NQR_line_MHz": 0.143}, "H4": {"Vzz_1e21_V_per_m2": 2.82, "asymmetry": 0.06, "isotope": "2H", "quadrupole_coupling_size_MHz": 0.195, "highest_NQR_line_MHz": 0.149}, "H5": {"Vzz_1e21_V_per_m2": 2.79, "asymmetry": 0.05, "isotope": "2H", "quadrupole_coupling_size_MHz": 0.193, "highest_NQR_line_MHz": 0.147}, "H6": {"Vzz_1e21_V_per_m2": 2.69, "asymmetry": 0.06, "isotope": "2H", "quadrupole_coupling_size_MHz": 0.186, "highest_NQR_line_MHz": 0.142}, "H7": {"Vzz_1e21_V_per_m2": 2.73, "asymmetry": 0.06, "isotope": "2H", "quadrupole_coupling_size_MHz": 0.188, "highest_NQR_line_MHz": 0.144}, "S1": {"Vzz_1e21_V_per_m2": -23.1, "asymmetry": 0.86, "isotope": "33S", "quadrupole_coupling_size_MHz": 38.7, "highest_NQR_line_MHz": 21.6}, "S2": {"Vzz_1e21_V_per_m2": 16.2, "asymmetry": 0.62, "isotope": "33S", "quadrupole_coupling_size_MHz": 27.3, "highest_NQR_line_MHz": 14.5}}}, "structure": {"cell": {"a": 8.895, "b": 9.128, "c": 10.327, "alpha": 65.23, "beta": 86.98, "gamma": 69.23}, "sites": [["Cu", "1a", 0, 0, 0], ["C", "2i", 0.0784, 0.3475, 0.7252], ["C", "2i", 0.0987, 0.1851, 0.7211], ["C", "2i", 0.1449, 0.463, 0.6315], ["C", "2i", 0.2007, 0.071, 0.2329], ["C", "2i", 0.1969, 0.1555, 0.6121], ["C", "2i", 0.2336, 0.424, 0.5287], ["C", "2i", 0.2623, 0.2689, 0.5186], ["C", "2i", 0.2912, 0.9668, 0.1568], ["C", "2i", 0.4508, 0.4502, 0.0488], ["C", "2i", 0.4829, 0.7724, 0.0737], ["O", "2i", 0.0544, 0.7023, 0.0697], ["O", "2i", 0.0405, 0.0748, 0.8001], ["O", "2i", 0.0702, 0.4411, 0.2046], ["O", "2i", 0.1338, 0.9296, 0.6157], ["O", "2i", 0.3131, 0.6558, 0.4652], ["O", "2i", 0.3436, 0.5324, 0.3204], ["O", "2i", 0.3823, 0.9162, 0.5952], ["N", "2i", 0.0213, 0.5956, 0.1769], ["N", "2i", 0.2295, 0.9388, 0.0609], ["N", "2i", 0.2398, 0.9876, 0.6076], ["N", "2i", 0.302, 0.5457, 0.4317], ["N", "2i", 0.3365, 0.83, 0.0118], ["H", "2i", 0.0874, 0.1688, 0.1695], ["H", "2i", 0.127, 0.5828, 0.6388], ["H", "2i", 0.1727, -0.0143, 0.3345], ["H", "2i", 0.2728, 0.1347, 0.2544], ["H", "2i", 0.3399, 0.2364, 0.4426], ["H", "2i", 0.3507, 0.5333, 0.0813], ["H", "2i", 0.4749, 0.6607, 0.8561], ["S", "2i", 0.3497, 0.3764, 0.9541], ["S", "2i", 0.4966, 0.8555, 0.1935]], "relaxed_in": "r²SCAN+rVV10", "starting_structure": "a measured one from the Crystallography Open Database"}, "ground_state": {"method": "r²SCAN+rVV10", "program": "dft", "energy_above_hull_meV_per_atom": 548, "magnetic_order": "ferromagnetic", "kind_of_order_is_decided_in_this_method": false}, "notes_on_the_results": {"notes": ["By Löwdin's projections, Cu's d orbitals hold 9.29 electrons, and dxy + dx²−y² − (dxz + dyz)/2 − dz² is −0.61, with z along the axis of Vzz. These counts move charge from anions to cations, so they compare only between sites with like neighbours, and to about 0.03 electron. A positive imbalance makes Vzz more positive, but uneven p orbitals, which aren't counted, often outweigh it.", "Where the asymmetry is near 1, Vzz's sign and axis say little.", "The remaining notes are on the crystal's structure and ground state.", "The crystal's relaxation moved far from the starting structure.", "Its volume ends 8% smaller than in the measured structure from which it began. The calculation leaves out thermal and zero-point expansion.", "The magnetic order is undecided, since the lowest states are too close to rank with confidence. The spins lie 8.9 Å or more apart and hardly couple, so they would be paramagnetic at all but the lowest temperatures."]}, "run_times": {"this_property": ["r²SCAN+rVV10 single point with electric field gradients (63 atoms, 64 k-points, spin-polarised): 2.1 min on 16 vCPUs (AMD EPYC).", "r²SCAN+rVV10 single point (63 atoms, 64 k-points, spin-polarised): 2.5 min on 16 vCPUs (AMD EPYC).", "Together these used 74 vCPU-minutes."]}}